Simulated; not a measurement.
{"formula": "Sr2CuTe2F2", "space_group": "P-4m2", "property": "optical response and colour of a metal", "method": {"name": "r²SCAN", "program": "dft", "known_error": "In our tests on 21 metals, its reflectance near 633 nm missed the measured one by 4 percentage points in the median, but by 19 to 28 in copper, TiN and AuAl₂, and in an earlier test by 38 in VN."}, "notes": ["The spectrum is that of independent particles, without local fields or spin–orbit coupling. The free electrons' damping isn't calculated, but taken as 0.1 eV. The transitions between bands are smeared by 0.1 eV, and their lifetimes, which would smooth peaks and dips, are left out.", "A reflectance is a flat surface's at normal incidence, and the colour is that of its mirror reflection in daylight. They and ε are means over polarisations. The film is free-standing and has that mean ε, and the sunlight is AM1.5G. The sphere is far smaller than the wavelength, and a value for a range is a mean over photon energy. The dip is the lowest clear local minimum from 390 to 750 nm, and its place is only rough.", "The lowest plasmon is taken as the first energy at which ε₁ rises through zero with an ε₂ under 2, or under 5 if that zero is sharp. The strongest peak of energy loss can lie far higher."], "structure": {"cell": {"a": 4.166, "c": 9.352}, "sites": [["Sr", "2g", 0, 0.5, 0.3537], ["Cu", "1a", 0, 0, 0], ["Te", "2g", 0, 0.5, 0.8392], ["F", "1c", 0.5, 0.5, 0.5], ["F", "1d", 0, 0, 0.5]], "relaxed_in": "r²SCAN", "starting_structure": "a calculated one from the Open Quantum Materials Database"}, "values": {"unscreened_plasma_energy_of_free_electrons_eV": 2.23, "least_unscreened_plasma_energy_over_polarisations_eV": 0.2, "polarisation_of_plasmon_and_onset": "across c", "lowest_plasmon_eV": 1.54, "interband_onset_eV": null, "width_of_clear_window_above_plasmon_eV": 0.68, "reflectance_percent": {"450 nm": 13, "550 nm": 13, "633 nm": 8, "650 nm": 7}, "permittivity_at_633_nm": {"ε1": 3.1, "ε2": 0.22}, "dip_in_reflectance": {"wavelength_nm": 720, "reflectance_percent": 1}, "interband_ε2": {"0.5 eV": 10, "0.75 eV": 3.3, "1 eV": 2.5, "1.25 eV": 1.8, "1.5 eV": 2.4, "2 eV": 0.19, "3 eV": 0.41, "5 eV": 9.0}, "colour_CIELAB": {"L*": 40, "a*": -5, "b*": -5, "C*": 7}, "sunlight_absorbed_by_an_opaque_piece_percent": 69, "daylight_through_a_10_nm_film_percent": 90, "width_of_hyperbolic_range_eV": 0.98, "absorption_of_a_small_sphere_in_water_um2_per_um3": {"400 to 700 nm": 2.4, "700 to 1350 nm": 21}, "mean_interband_ε2_from_800_to_2500_nm": 3.2}, "ground_state": {"method": "r²SCAN", "program": "dft", "energy_above_hull_meV_per_atom": 55, "magnetic_order": "none"}, "notes_on_the_results": {"notes": ["The free electrons' plasma energy is 2.23 eV (2.7 across c and 0.2 along c). The plasmon is given for light polarised across c, where the crystal conducts best. With the transitions between bands, the lowest plasmon lies at 1.54 eV, where that polarisation's ε₁ rises through zero and ε₂, with the free electrons' part, is 0.29. By axis, the lowest plasmons are: 1.54 eV across c and 1.65 eV along c.", "Up to 8 eV, the mean ε₂ of the transitions between bands has local peaks of 0.99 at 2.4 eV and 10 at 4.8 eV. For light polarised across c, the ε₂ of the transitions between bands is already over 1 at 0.3 eV, the lowest energy that is looked at, so no onset is given. But it falls under 1 higher up. Counting only energies below 5 eV, it stays there longest from 2.48 eV, and that stretch ends at 3.62 eV. It stays under 1 from the plasmon up to 2.22 eV, which is a clear window of 0.68 eV.", "At 633 nm, depending on the polarisation, it reflects 6% across c and 11% along c, a contrast of 5 points.", "Between 0.5 and 5 eV, a small sphere of it in water absorbs with its most prominent peak at 1.27 eV, where its cross-section for each volume is 112 μm² per μm³ and ε is −3.3 + 0.77i for the polarisation that absorbs most. The sphere's plasmon needs ε₁ near −3.5 and a small ε₂.", "From 0.43 eV to 1.41 eV the crystal is hyperbolic: ε₁ is negative for one polarisation and positive for another, and in both larger in size than ε₂. The loss matters least at 0.96 eV, where ε is −8.0 + 3.1i across c and 6.5 + 2.6i along c. Its lower end is set by the positive ε₁, and just beyond it ε is 4.6 + 4.6i along c. Its upper end is set by the positive ε₁, and just beyond it ε is 5.6 + 5.8i along c."]}, "run_times": {"this_property": ["r²SCAN single point with independent-particle optics (7 atoms, 384 k-points, 192-point k-mesh for the optics, 99 bands, k·p interpolation between the k-points): 47 s on 4 vCPUs (AMD EPYC)."]}}